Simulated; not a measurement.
{"material": "amorphous SiO₂/largely crystalline HfO₂ with an oxide layer of 75% Ce and 25% Eu", "family": "dipole layers between amorphous silica and largely crystalline hafnia", "design": {"dopant": "Eu", "codopant": "Ce", "share": 75}, "added_cations_1e14_per_cm2": {"Ce": 5.44, "Eu": 1.81}, "method": "Learned potentials made this structure. NEP89 quenched the two films, and PET-MAD relaxed them, and then, with every mass set to 25 u, melted the middle of the stack at 5000 K, held it at 3200 K for 4.5 ps, cooled it to 1400 K in 9 ps and then to 100 K, and relaxed it. r²SCAN in VASP at 420 eV (PAW, Γ point, dipole correction) then relaxed it for up to 12 steps, towards 0.12 eV/Å. Atoms tagged 0 stayed where the potentials put them, and those tagged 2 moved as one body. A threshold shift is the vacuum step of a blank, which is the same stack with a layer of HfO₂, less this stack's. The learned potential is poor for open 4f shells, so it melted Y in place of Eu, and only the DFT relaxation tells the two apart. There Eu is trivalent, with its 4f electrons held in the core, so their levels are left out of the gap. Our DFT code has no PAW file of Eu, Gd or Yb with 4f in the core, so VASP calculated these cells. The undoped ones are our DFT code's.", "check_against_measurements": "This method missed its check: for six elements, differences between mean shifts were 0.32 V off, where 0.25 was allowed and predicting no change gives 0.44. That supports a large change's direction, and not its size. The other quantities are unchecked. No measured shift was compared for Ce. No measured shift was compared for Eu.", "limits": "There is no silicon channel, gate metal or fixed charge, and the layer was put at the interface by hand. The potentials have no explicit long-range electrostatics. PET-MAD's energies favour large dipoles more than r²SCAN's do, so it probably exaggerates differences between layers. The slab's free faces can set its gap. The melt's height is fixed by an assumed volume for each oxide, which the added thickness mostly repeats.", "note": "This is one small glass. Its step scatters from glass to glass by 0.6 to 1.2 V, depending on the layer, so only the mean of many is a prediction. A state's shares are of its weight inside VASP's PAW spheres, and another division would give other shares.", "zero_of_the_shifts": "The blank only adds HfO₂ to HfO₂, which should shift nothing, yet its vacuum step lies 0.26 ± 0.05 V from that of the stack with no layer, for an unknown cause. So the zero of these shifts is unsure by about that much, and those from the blank were mostly more negative than the measured ones.", "threshold_shift_of_all_cells_V": {"mean": -0.483, "standard_error": 0.062, "cells": 123, "mean_from_the_stack_with_no_layer": -0.203}, "r2SCAN": {"vacuum_step_hafnia_less_silica_eV": -1.862, "slab_gap_eV": 1.092, "highest_filled_state_shares": {"O": 0.9, "Si": 0.01, "Hf": 0.0, "Ce": 0.0, "Eu": 0.09}, "lowest_empty_state_shares": {"O": 0.02, "Si": 0.0, "Hf": 0.0, "Ce": 0.97, "Eu": 0.0}, "threshold_shift_V": -0.034, "largest_force_left_eV_per_angstrom": 0.116, "dopants": {"Ce": {"effective_coordination_number": 4.29, "oxygen_bond_angstrom": 2.184, "share_of_its_oxygens_on_Si": 0.54, "share_of_its_oxygens_on_Hf": 0.54}, "Eu": {"effective_coordination_number": 4.15, "oxygen_bond_angstrom": 2.234, "share_of_its_oxygens_on_Si": 0.78, "share_of_its_oxygens_on_Hf": 0.22}}, "Si_O_Si_bridges": 36, "oxygens_on_one_Si": 25, "O_O_bonds": 0}, "structure_from_the_learned_potentials": {"cell_angstrom": [10.5, 10.5, 30.0], "elements": "O O O O Si Si O Si Si Si Si O O Si O O O O Si O O O Si O O O Si Si O Si Si Si Si O O O O Si O O O Si O Si O O O O Si O O O O O O Si Si O Si O O O O O Si O O O O Si O O Hf O O O O O O O O O O O O O O Hf O Hf O Hf O O Hf O O O O O Hf Hf O Hf O O O O O Hf O Hf Hf Hf O Hf O Hf O Hf O O O O O O Hf Hf Hf O Hf O O O Hf Hf Hf O O O O Hf Hf O O O O Ce Ce O O O O Ce O O Eu O O O Ce Ce O Eu Ce O O", "tags": "11100110101111110100100100100100010101110111101110000011010011101010010111211112112221122211221212112121222222211222121212121112221211212112111211111111111111111111111", "positions_angstrom": [[1.525, 2.739, 10.019], [6.083, 3.281, 17.77], [1.246, 4.998, 11.408], [1.158, 9.436, 7.467], [10.282, 9.322, 8.273], [5.129, 6.53, 15.924], [8.269, 3.518, 10.558], [3.871, 9.848, 6.781], [1.296, 4.057, 16.108], [7.702, 5.45, 6.732], [4.038, 0.138, 9.643], [4.518, 7.348, 11.16], [3.173, 0.842, 14.683], [4.64, 3.765, 17.233], [5.085, 3.409, 13.442], [1.516, 5.496, 17.055], [6.388, 6.367, 6.533], [2.894, 0.504, 10.691], [8.786, 3.986, 9.125], [4.925, 8.612, 6.611], [10.262, 4.586, 9.292], [4.45, 1.598, 9.102], [5.206, 7.167, 7.294], [8.835, 5.621, 13.007], [5.641, 7.363, 8.859], [8.546, 9.056, 5.693], [5.11, 8.792, 11.684], [4.771, 2.083, 7.589], [7.656, 3.997, 5.998], [1.217, 4.359, 9.933], [1.164, 9.407, 5.855], [3.706, 4.853, 8.189], [9.131, 0.048, 6.096], [4.706, 5.026, 9.465], [3.899, 6.18, 7.254], [3.702, 7.252, 16.133], [9.299, 10.493, 7.726], [7.635, 7.455, 17.324], [6.595, 5.832, 11.014], [6.519, 8.64, 12.414], [9.624, 7.906, 7.812], [9.878, 10.331, 11.124], [4.081, 9.531, 12.734], [8.476, 2.281, 11.582], [5.178, 9.818, 10.411], [0.422, 7.996, 5.447], [2.353, 2.432, 12.51], [9.528, 9.73, 12.567], [5.396, 6.365, 10.133], [3.931, 3.467, 7.357], [6.352, 2.299, 7.457], [4.395, 0.877, 6.546], [0.125, 0.099, 5.389], [2.744, 9.601, 5.596], [7.032, 2.116, 12.26], [1.923, 1.678, 11.155], [9.46, 7.758, 6.177], [7.342, 3.609, 14.434], [7.792, 2.586, 6.803], [8.871, 6.288, 5.956], [0.009, 8.865, 17.526], [0.686, 0.719, 11.603], [8.211, 6.141, 16.604], [8.246, 1.367, 5.814], [6.411, 2.449, 13.724], [8.867, 2.793, 8.014], [8.795, 0.957, 10.68], [2.251, 5.004, 8.888], [7.91, 5.144, 8.338], [3.564, 9.808, 14.223], [3.472, 9.816, 8.369], [10.341, 9.407, 9.883], [3.279, 2.928, 14.194], [0.908, 0.681, 18.935], [1.485, 9.438, 24.608], [0.307, 9.321, 20.587], [0.309, 2.329, 20.792], [5.785, 6.435, 20.339], [3.182, 6.023, 20.832], [6.728, 5.939, 24.611], [3.108, 9.49, 20.932], [8.118, 1.801, 16.885], [1.8, 7.687, 22.791], [9.543, 9.442, 24.558], [9.539, 5.946, 24.565], [2.572, 9.675, 17.133], [0.439, 0.49, 16.163], [5.58, 0.69, 24.179], [4.33, 4.197, 22.598], [8.172, 5.943, 23.089], [5.224, 9.454, 19.482], [4.355, 7.757, 20.509], [4.33, 0.69, 22.593], [7.056, 4.192, 22.795], [9.339, 7.786, 20.408], [7.054, 0.691, 22.795], [4.82, 9.444, 15.232], [4.286, 5.95, 24.556], [10.246, 4.263, 15.58], [5.954, 7.211, 17.249], [5.584, 4.191, 24.182], [1.76, 2.519, 19.48], [7.054, 7.691, 22.797], [2.247, 1.218, 16.687], [1.803, 0.69, 22.791], [9.582, 0.691, 22.605], [9.542, 2.441, 24.56], [6.729, 9.441, 24.611], [1.8, 4.193, 22.785], [2.918, 9.439, 23.075], [4.287, 9.442, 24.548], [9.776, 0.56, 20.526], [9.151, 10.438, 16.944], [0.337, 0.689, 24.186], [9.581, 4.193, 22.606], [5.58, 7.69, 24.183], [2.102, 9.117, 14.375], [0.338, 4.19, 24.186], [8.836, 5.925, 20.985], [0.335, 7.688, 24.189], [8.155, 7.69, 18.808], [1.484, 5.936, 24.609], [8.358, 9.454, 21.05], [1.485, 2.443, 24.602], [0.948, 4.444, 19.775], [1.484, 3.012, 17.466], [7.462, 2.22, 18.961], [2.92, 5.941, 23.078], [8.17, 9.441, 23.087], [4.287, 2.442, 24.547], [9.46, 4.056, 20.437], [6.728, 2.441, 24.606], [3.167, 2.386, 20.922], [5.827, 1.869, 20.107], [8.172, 2.441, 23.085], [1.414, 9.098, 18.931], [2.919, 2.442, 23.073], [7.239, 4.152, 19.979], [8.402, 2.25, 20.91], [9.582, 7.688, 22.605], [3.153, 7.748, 18.801], [2.098, 5.841, 19.008], [4.293, 0.695, 20.364], [4.329, 7.689, 22.595], [3.868, 2.681, 16.295], [8.847, 0.099, 14.899], [0.662, 7.159, 19.455], [0.102, 4.872, 13.227], [0.112, 0.696, 13.955], [3.403, 1.191, 18.582], [9.076, 3.553, 18.501], [8.588, 0.465, 18.89], [2.312, 4.618, 14.823], [4.63, 9.159, 17.41], [9.619, 2.564, 12.723], [3.76, 4.345, 18.518], [6.715, 5.5, 13.057], [5.032, 4.947, 16.182], [5.949, 6.841, 14.599], [1.418, 2.486, 15.155], [1.436, 7.572, 15.798], [5.323, 4.396, 20.437], [0.477, 6.82, 14.327], [6.973, 9.562, 14.277], [8.261, 3.959, 16.418], [6.155, 1.073, 14.452], [7.701, 8.916, 16.519]]}, "structure_after_r2SCAN": {"cell_angstrom": [10.5, 10.5, 30.0], "elements": "O O O O Si Si O Si Si Si Si O O Si O O O O Si O O O Si O O O Si Si O Si Si Si Si O O O O Si O O O Si O Si O O O O Si O O O O O O Si Si O Si O O O O O Si O O O O Si O O Hf O O O O O O O O O O O O O O Hf O Hf O Hf O O Hf O O O O O Hf Hf O Hf O O O O O Hf O Hf Hf Hf O Hf O Hf O Hf O O O O O O Hf Hf Hf O Hf O O O Hf Hf Hf O O O O Hf Hf O O O O Ce Ce O O O O Ce O O Eu O O O Ce Ce O Eu Ce O O", "tags": "11100110101111110100100100100100010101110111101110000011010011101010010111211112112221122211221212112121222222211222121212121112221211212112111211111111111111111111111", "positions_angstrom": [[1.457, 2.755, 10.039], [5.741, 2.897, 17.908], [1.12, 4.949, 11.451], [1.158, 9.436, 7.467], [10.282, 9.322, 8.273], [4.864, 6.162, 15.994], [8.365, 3.446, 10.573], [3.871, 9.848, 6.781], [0.953, 3.675, 16.224], [7.702, 5.45, 6.732], [3.97, 0.156, 9.664], [4.43, 7.248, 11.118], [2.816, 0.532, 14.699], [4.322, 3.418, 17.347], [4.781, 3.206, 13.573], [1.149, 5.093, 17.19], [6.388, 6.367, 6.533], [2.798, 0.545, 10.688], [8.786, 3.986, 9.125], [4.925, 8.612, 6.611], [10.251, 4.623, 9.256], [4.45, 1.598, 9.102], [5.206, 7.167, 7.294], [8.624, 5.284, 13.096], [5.641, 7.363, 8.859], [8.546, 9.056, 5.693], [4.967, 8.679, 11.717], [4.771, 2.083, 7.589], [7.656, 3.997, 5.998], [1.187, 4.383, 9.934], [1.164, 9.407, 5.855], [3.706, 4.853, 8.189], [9.131, 0.048, 6.096], [4.728, 4.995, 9.444], [3.899, 6.18, 7.254], [3.432, 6.885, 16.231], [9.299, 10.493, 7.726], [7.359, 7.07, 17.43], [6.594, 5.812, 10.998], [6.38, 8.477, 12.439], [9.624, 7.906, 7.812], [9.774, 10.285, 11.131], [3.918, 9.252, 12.86], [8.292, 2.218, 11.622], [5.023, 9.806, 10.536], [0.422, 7.996, 5.447], [2.151, 2.399, 12.575], [9.517, 9.582, 12.56], [5.398, 6.34, 10.106], [3.931, 3.467, 7.357], [6.352, 2.299, 7.457], [4.395, 0.877, 6.546], [0.125, 0.099, 5.389], [2.744, 9.601, 5.596], [6.79, 2.357, 12.215], [1.782, 1.672, 11.178], [9.46, 7.758, 6.177], [7.049, 3.281, 14.618], [7.792, 2.586, 6.803], [8.871, 6.288, 5.956], [-0.301, 8.439, 17.581], [0.516, 0.749, 11.602], [7.92, 5.764, 16.69], [8.246, 1.367, 5.814], [6.133, 2.264, 13.717], [8.867, 2.793, 8.014], [8.552, 0.82, 10.818], [2.251, 5.004, 8.888], [7.91, 5.144, 8.338], [3.301, 9.504, 14.32], [3.472, 9.816, 8.369], [10.292, 9.413, 9.885], [3.011, 2.641, 14.322], [0.402, 0.19, 19.094], [1.029, 8.91, 24.748], [-0.139, 8.825, 20.716], [-0.155, 1.83, 20.948], [5.29, 5.945, 20.426], [2.702, 5.539, 20.975], [6.271, 5.412, 24.75], [2.641, 8.983, 21.06], [7.718, 1.346, 17.015], [1.343, 7.16, 22.931], [9.087, 8.915, 24.698], [9.083, 5.42, 24.705], [2.21, 9.274, 17.264], [0.142, 0.163, 16.274], [5.124, 0.163, 24.319], [3.874, 3.67, 22.738], [7.716, 5.416, 23.228], [4.744, 8.957, 19.646], [3.859, 7.244, 20.659], [3.874, 0.163, 22.732], [6.599, 3.665, 22.935], [8.932, 7.274, 20.573], [6.598, 0.164, 22.934], [4.491, 9.234, 15.447], [3.83, 5.422, 24.696], [9.913, 3.847, 15.681], [5.674, 6.842, 17.318], [5.128, 3.664, 24.322], [1.268, 1.999, 19.611], [6.598, 7.164, 22.937], [1.964, 0.835, 16.764], [1.347, 0.163, 22.93], [9.126, 0.164, 22.744], [9.085, 1.914, 24.699], [6.272, 8.914, 24.75], [1.344, 3.666, 22.925], [2.462, 8.912, 23.214], [3.83, 8.915, 24.687], [9.302, 0.051, 20.676], [8.862, 10.072, 17.067], [-0.119, 0.162, 24.325], [9.125, 3.666, 22.745], [5.123, 7.163, 24.323], [1.913, 8.696, 14.492], [-0.118, 3.663, 24.326], [8.418, 5.411, 21.128], [-0.121, 7.161, 24.329], [7.818, 7.223, 18.94], [1.028, 5.409, 24.749], [7.925, 8.935, 21.193], [1.028, 1.916, 24.742], [0.496, 3.941, 19.889], [1.151, 2.581, 17.578], [7.054, 1.739, 19.075], [2.464, 5.414, 23.217], [7.714, 8.914, 23.226], [3.831, 1.915, 24.686], [9.026, 3.544, 20.606], [6.272, 1.914, 24.746], [2.68, 1.863, 21.06], [5.361, 1.349, 20.15], [7.716, 1.914, 23.225], [0.991, 8.649, 19.086], [2.463, 1.915, 23.212], [6.819, 3.633, 20.159], [7.94, 1.725, 21.046], [9.126, 7.161, 22.744], [2.7, 7.265, 18.906], [1.636, 5.361, 19.156], [3.83, 0.214, 20.518], [3.873, 7.162, 22.734], [3.57, 2.306, 16.417], [8.577, -0.262, 15.006], [0.224, 6.699, 19.551], [-0.057, 4.628, 13.25], [-0.203, 0.495, 14.048], [2.924, 0.73, 18.736], [8.671, 3.05, 18.671], [8.165, -0.016, 19.005], [2.005, 4.288, 14.974], [4.219, 8.654, 17.582], [9.359, 2.354, 12.868], [3.421, 3.986, 18.616], [6.479, 5.207, 13.026], [4.745, 4.583, 16.282], [5.648, 6.531, 14.657], [1.15, 2.15, 15.25], [1.151, 7.228, 15.927], [4.887, 3.89, 20.561], [0.158, 6.494, 14.449], [6.63, 9.232, 14.431], [7.952, 3.558, 16.574], [5.883, 0.789, 14.202], [7.465, 8.537, 16.667]]}, "run_times": ["melt and quench of 2 cells with the learned potential PET-MAD, 64 runs (167 atoms): 2,068 to 5,262 s each on 4 vCPUs (AMD EPYC, Intel Xeon).", "r²SCAN relaxation in VASP, 128 runs (167 atoms): 1,281 to 13,931 s each on 16 vCPUs (AMD EPYC, Intel Xeon).", "HSE06 single point in VASP, 4 runs (167 atoms): 1,666 to 3,541 s each on 16 vCPUs (AMD EPYC, Intel Xeon)."]}